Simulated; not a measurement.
{"formula": "LiFeSiO4", "space_group": "Pc", "property": "infrared spectrum", "method": {"name": "r²SCAN+U (U = 2.5 eV on Fe), from the harmonic vibrations at Γ and the Born charges, with those charges from Berry phases, and with the electronic permittivity in HSE06", "program": "dft", "known_error": "In our tests of r²SCAN on 200 measured infrared and Raman lines of 41 crystals, half of the frequencies were within 1.6% and nine in ten within 7%, soft ones worst, but no intensity was compared with a measurement; none of those tests was on a magnet."}, "notes": ["In our tests HSE06's electronic permittivity was 5% below the measured one in MnO, and 7 to 25% below PBEsol+U's in four oxides.", "By symmetry, the optical modes are 19A′ + 20A″, seen in both Raman and infrared spectra.", "Only a few kinds of bond are examined in naming a mode's motion, so it may also stretch others.", "The lines are at their harmonic, transverse frequencies. Stability away from Γ wasn't calculated. Intensities are areas, averaged over directions and for a mole of the formula as it's written. A relative one has the largest as 100. Brackets give the direction of the field that is absorbed. Only the main shares of the kinetic energy are given.", "The remaining notes are on the crystal's structure and ground state.", "In our tests on oxides, the gap in r²SCAN with a U missed measured ones by 0.5 eV on average, and was about as often too wide as too narrow.", "r²SCAN+U can choose the wrong magnetic order, or give one to a crystal that really has none."], "structure": {"cell": {"a": 4.966, "b": 5.541, "c": 7.764, "beta": 128.98}, "sites": [["Li", "2a", 0, 0.1655, 0], ["Fe", "2a", 0.2467, 0.336, 0.7478], ["Si", "2a", 0.7453, 0.3321, 0.251], ["O", "2a", 0.036, 0.1756, 0.473], ["O", "2a", 0.4001, 0.3614, 0.2317], ["O", "2a", 0.6331, 0.2065, 0.0235], ["O", "2a", 0.8987, 0.3979, 0.772]], "relaxed_in": "r²SCAN+U (U = 2.5 eV on Fe)", "starting_structure": "a calculated one from the Materials Project"}, "values": {"infrared_active_lines": 39, "strongest_line_cm-1": 876, "its_intensity_km_per_mol": 1063, "total_intensity_km_per_mol": 4834, "highest_polar_longitudinal_frequency_cm-1": 1025, "lines": [{"frequency_cm-1": 121, "symmetry": "A″ (∥ b)", "relative_intensity": 0, "raman_active": true, "kinetic_energy": "Fe 60%, O 27%"}, {"frequency_cm-1": 149, "symmetry": "A″ (∥ b)", "relative_intensity": 0, "raman_active": true, "kinetic_energy": "Fe 54%, O 30%, Si 16%"}, {"frequency_cm-1": 150, "symmetry": "A′ (⊥ b)", "relative_intensity": 0, "raman_active": true, "kinetic_energy": "Fe 68%, O 28%"}, {"frequency_cm-1": 182, "symmetry": "A′ (⊥ b)", "relative_intensity": 0, "raman_active": true, "kinetic_energy": "O 61%, Si 31%", "motion": "shifts SiO₄ groups"}, {"frequency_cm-1": 192, "symmetry": "A″ (∥ b)", "relative_intensity": 0, "raman_active": true, "kinetic_energy": "O 88%", "motion": "turns SiO₄ groups"}, {"frequency_cm-1": 215, "symmetry": "A″ (∥ b)", "relative_intensity": 1, "raman_active": true, "kinetic_energy": "O 66%, Fe 18%"}, {"frequency_cm-1": 230, "symmetry": "A′ (⊥ b)", "relative_intensity": 5, "raman_active": true, "kinetic_energy": "O 67%, Fe 27%"}, {"frequency_cm-1": 255, "symmetry": "A′ (⊥ b)", "relative_intensity": 0, "raman_active": true, "kinetic_energy": "O 97%", "motion": "turns SiO₄ groups"}, {"frequency_cm-1": 263, "symmetry": "A″ (∥ b)", "relative_intensity": 0, "raman_active": true, "kinetic_energy": "O 71%, Si 20%"}, {"frequency_cm-1": 291, "symmetry": "A″ (∥ b)", "relative_intensity": 1, "raman_active": true, "kinetic_energy": "O 47%, Fe 32%, Si 17%"}, {"frequency_cm-1": 299, "symmetry": "A′ (⊥ b)", "relative_intensity": 12, "raman_active": true, "kinetic_energy": "Fe 48%, O 35%"}, {"frequency_cm-1": 320, "symmetry": "A″ (∥ b)", "relative_intensity": 0, "raman_active": true, "kinetic_energy": "O 73%, Li 22%", "motion": "bends SiO₄ groups"}, {"frequency_cm-1": 360, "symmetry": "A′ (⊥ b)", "relative_intensity": 0, "raman_active": true, "kinetic_energy": "Li 49%, O 36%"}, {"frequency_cm-1": 385, "symmetry": "A″ (∥ b)", "relative_intensity": 0, "raman_active": true, "kinetic_energy": "Li 78%, O 19%"}, {"frequency_cm-1": 387, "symmetry": "A′ (⊥ b)", "relative_intensity": 7, "raman_active": true, "kinetic_energy": "O 62%, Li 37%", "motion": "bends SiO₄ groups"}, {"frequency_cm-1": 398, "symmetry": "A″ (∥ b)", "relative_intensity": 0, "raman_active": true, "kinetic_energy": "O 49%, Li 33%"}, {"frequency_cm-1": 405, "symmetry": "A′ (⊥ b)", "relative_intensity": 23, "raman_active": true, "kinetic_energy": "Li 60%, O 32%"}, {"frequency_cm-1": 412, "symmetry": "A′ (⊥ b)", "relative_intensity": 8, "raman_active": true, "kinetic_energy": "O 54%, Si 19%, Li 17%"}, {"frequency_cm-1": 450, "symmetry": "A″ (∥ b)", "relative_intensity": 11, "raman_active": true, "kinetic_energy": "O 45%, Li 42%"}, {"frequency_cm-1": 452, "symmetry": "A′ (⊥ b)", "relative_intensity": 26, "raman_active": true, "kinetic_energy": "O 48%, Li 40%"}, {"frequency_cm-1": 465, "symmetry": "A″ (∥ b)", "relative_intensity": 0, "raman_active": true, "kinetic_energy": "O 42%, Li 42%"}, {"frequency_cm-1": 497, "symmetry": "A″ (∥ b)", "relative_intensity": 4, "raman_active": true, "kinetic_energy": "O 73%"}, {"frequency_cm-1": 504, "symmetry": "A′ (⊥ b)", "relative_intensity": 26, "raman_active": true, "kinetic_energy": "O 83%", "motion": "stretches Fe–O"}, {"frequency_cm-1": 517, "symmetry": "A′ (⊥ b)", "relative_intensity": 0, "raman_active": true, "kinetic_energy": "Li 63%, O 22%"}, {"frequency_cm-1": 523, "symmetry": "A″ (∥ b)", "relative_intensity": 17, "raman_active": true, "kinetic_energy": "O 48%, Li 45%"}, {"frequency_cm-1": 527, "symmetry": "A′ (⊥ b)", "relative_intensity": 29, "raman_active": true, "kinetic_energy": "O 67%, Fe 24%", "motion": "stretches Fe–O"}, {"frequency_cm-1": 552, "symmetry": "A″ (∥ b)", "relative_intensity": 2, "raman_active": true, "kinetic_energy": "O 58%, Fe 28%", "motion": "stretches Fe–O"}, {"frequency_cm-1": 584, "symmetry": "A′ (⊥ b)", "relative_intensity": 3, "raman_active": true, "kinetic_energy": "O 69%, Si 17%", "motion": "bends SiO₄ groups"}, {"frequency_cm-1": 608, "symmetry": "A″ (∥ b)", "relative_intensity": 0, "raman_active": true, "kinetic_energy": "O 71%, Si 16%", "motion": "bends SiO₄ groups"}, {"frequency_cm-1": 615, "symmetry": "A″ (∥ b)", "relative_intensity": 22, "raman_active": true, "kinetic_energy": "O 77%, Si 18%", "motion": "bends SiO₄ groups"}, {"frequency_cm-1": 634, "symmetry": "A′ (⊥ b)", "relative_intensity": 8, "raman_active": true, "kinetic_energy": "O 77%", "motion": "bends SiO₄ groups"}, {"frequency_cm-1": 853, "symmetry": "A′ (⊥ b)", "relative_intensity": 0, "raman_active": true, "kinetic_energy": "O 84%, Si 15%", "motion": "stretches Si–O"}, {"frequency_cm-1": 863, "symmetry": "A″ (∥ b)", "relative_intensity": 1, "raman_active": true, "kinetic_energy": "O 96%", "motion": "stretches Si–O symmetrically"}, {"frequency_cm-1": 863, "symmetry": "A′ (⊥ b)", "relative_intensity": 47, "raman_active": true, "kinetic_energy": "O 69%, Si 31%", "motion": "stretches Si–O antisymmetrically"}, {"frequency_cm-1": 875, "symmetry": "A″ (∥ b)", "relative_intensity": 5, "raman_active": true, "kinetic_energy": "O 61%, Si 39%", "motion": "stretches Si–O antisymmetrically"}, {"frequency_cm-1": 876, "symmetry": "A′ (⊥ b)", "relative_intensity": 100, "raman_active": true, "kinetic_energy": "O 59%, Si 41%", "motion": "stretches Si–O antisymmetrically"}, {"frequency_cm-1": 880, "symmetry": "A′ (⊥ b)", "relative_intensity": 64, "raman_active": true, "kinetic_energy": "O 67%, Si 33%", "motion": "stretches Si–O antisymmetrically"}, {"frequency_cm-1": 893, "symmetry": "A″ (∥ b)", "relative_intensity": 0, "raman_active": true, "kinetic_energy": "O 54%, Si 46%", "motion": "stretches Si–O antisymmetrically"}, {"frequency_cm-1": 947, "symmetry": "A″ (∥ b)", "relative_intensity": 30, "raman_active": true, "kinetic_energy": "O 64%, Si 35%", "motion": "stretches Si–O antisymmetrically"}]}, "ground_state": {"method": "r²SCAN+U", "program": "dft", "energy_above_hull_meV_per_atom": 82, "magnetic_order": "antiferromagnetic"}, "notes_on_the_results": {"notes": ["The Born charges, as means over directions and each element's atoms, are 1.07 for Li, 2.78 for Fe, 3.28 for Si and −1.78 for O. A line's dipole needn't follow from the mean Born charges, since their principal values run from 2.04 to 3.26 for Fe, from 2.22 to 4.06 for Si and from −2.84 to −1.07 for O.", "The remaining notes are on the crystal's structure and ground state.", "Another structure of this formula, one from the Materials Project in space group R3, lies 62 meV per atom below the crystal."]}, "run_times": {"this_property": ["r²SCAN+U finite-difference Γ-point phonons with their ground state (28 atoms, 32 k-points, spin-polarised): 5.3 min on 16 vCPUs (AMD EPYC).", "r²SCAN+U single point with Berry-phase polarisation, 43 runs (28 atoms, 36 k-points, spin-polarised): 9 to 20 s each on 16 vCPUs, summing to 10 min.", "HSE06 single point (28 atoms, 8 k-points, spin-polarised): 27 s on 16 vCPUs (AMD EPYC).", "HSE06 DFPT permittivity and Born charges with their ground state (28 atoms, 8 k-points, further k-points of its own for the field's response, spin-polarised): 3.9 min on 16 vCPUs (AMD EPYC).", "Together these used 5.3 vCPU-hours."]}}